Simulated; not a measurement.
{"formula": "CuSc2Se4", "space_group": "Fd-3m", "property": "Bader charges", "method": {"name": "r²SCAN, with Bader's analysis of the density", "program": "our DFT code", "known_error": "In our tests on over 100 crystals, our DFT code's and VASP's mean charges of an element differed by 0.01 e in the median, and by about 0.3 e at most, in perchlorates, where our DFT code's match a calculation with all the electrons."}, "notes": ["A Bader charge is not an oxidation state: in a salt it's usually smaller, and in an alloy it also counts how the atoms share the space.", "Our own script averages the atoms' charges, and gives any maximum of the density on a bond between two like atoms of a non-metal or metalloid to those atoms.", "Electrons between the atoms, as in an electride, count as an atom's unless the density has a maximum there."], "values": {"mean_charges_e": {"Cu": 0.56, "Sc": 1.78, "Se": -1.03}, "mean_basin_volumes_Å3": {"Cu": 15.1, "Sc": 10.6, "Se": 31.2}}, "structure": {"origin_choice": 2, "cell": {"a": 10.884}, "sites": [["Cu", "8a", 0.125, 0.125, 0.125], ["Sc", "16d", 0.5, 0.5, 0.5], ["Se", "32e", 0.2526, 0.2526, 0.2526]], "relaxed_in": "r²SCAN", "starting_structure": "a calculated one from the Open Quantum Materials Database"}, "ground_state": {"method": "r²SCAN", "program": "our DFT code", "energy_above_hull_meV_per_atom": 51, "magnetic_order": "none"}, "run_times": {"this_property": ["Our DFT code, r²SCAN single point with Bader charges (14 atoms, 7×7×7 k-mesh): 31 s on 4 vCPUs (AMD EPYC)."]}}